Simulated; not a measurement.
{"formula": "Ba3Al2SnGe", "space_group": "Imm2", "property": "optical response and colour of a metal", "method": {"name": "r²SCAN", "program": "dft", "known_error": "In our tests on 21 metals, its reflectance near 633 nm missed the measured one by 4 percentage points in the median, but by 19 to 28 in copper, TiN and AuAl₂, and in an earlier test by 38 in VN."}, "notes": ["The spectrum is that of independent particles, without local fields or spin–orbit coupling. The free electrons' damping isn't calculated, but taken as 0.1 eV. The transitions between bands are smeared by 0.1 eV, and their lifetimes, which would smooth peaks and dips, are left out.", "A reflectance is a flat surface's at normal incidence, and the colour is that of its mirror reflection in daylight. They and ε are means over polarisations. The film is free-standing and has that mean ε, and the sunlight is AM1.5G. The sphere is far smaller than the wavelength, and a value for a range is a mean over photon energy.", "The lowest plasmon is taken as the first energy at which ε₁ rises through zero with an ε₂ under 2, or under 5 if that zero is sharp. The strongest peak of energy loss can lie far higher."], "values": {"unscreened_plasma_energy_of_free_electrons_eV": 1.98, "least_unscreened_plasma_energy_over_polarisations_eV": 0.6, "polarisation_of_plasmon_and_onset": "along a", "lowest_plasmon_eV": 0.59, "interband_onset_eV": null, "width_of_clear_window_above_plasmon_eV": 0.0, "reflectance_percent": {"450 nm": 45, "550 nm": 43, "633 nm": 41, "650 nm": 42}, "permittivity_at_633_nm": {"ε1": 8.0, "ε2": 13}, "interband_ε2": {"0.5 eV": 4.9, "0.75 eV": 8.4, "1 eV": 10, "1.25 eV": 11, "1.5 eV": 12, "2 eV": 13, "3 eV": 12, "5 eV": 5.3}, "colour_CIELAB": {"L*": 71, "a*": 0, "b*": -3, "C*": 3}, "sunlight_absorbed_by_an_opaque_piece_percent": 59, "daylight_through_a_10_nm_film_percent": 30, "width_of_hyperbolic_range_eV": 0.22, "absorption_of_a_small_sphere_in_water_um2_per_um3": {"400 to 700 nm": 13, "700 to 1350 nm": 4.3}, "mean_interband_ε2_from_800_to_2500_nm": 9.6}, "structure": {"cell": {"a": 4.483, "b": 5.226, "c": 20.392}, "sites": [["Ba", "2a", 0, 0, 0], ["Ba", "2a", 0, 0, 0.3664], ["Ba", "2b", 0, 0.5, 0.6778], ["Al", "2b", 0, 0.5, 0.1142], ["Al", "2b", 0, 0.5, 0.24], ["Sn", "2a", 0, 0, 0.8161], ["Ge", "2a", 0, 0, 0.5459]], "relaxed_in": "r²SCAN", "starting_structure": "a calculated one from the Open Quantum Materials Database"}, "ground_state": {"method": "r²SCAN", "program": "dft", "energy_above_hull_meV_per_atom": 10, "magnetic_order": "none"}, "notes_on_the_results": {"notes": ["The free electrons' plasma energy is 1.98 eV (2.7 along a, 2.0 along b and 0.6 along c). The plasmon is given for light polarised along a, where the crystal conducts best. With the transitions between bands, the lowest plasmon lies at 0.59 eV, where that polarisation's ε₁ rises through zero and ε₂, with the free electrons' part, is 4.9. With such a loss a zero counts only if its width is under a fifth of its energy, and this one's width is 0.12 eV, which depends on the assumed damping. By axis, the lowest plasmons are: 0.59 eV along a, none under 8 eV (a zero at 0.58 eV is too damped) along b and none under 8 eV along c.", "Up to 8 eV, the mean ε₂ of the transitions between bands has a local peak of 15 at 2.3 eV. For light polarised along a, the ε₂ of the transitions between bands is already over 1 at 0.3 eV, the lowest energy that is looked at, so no onset is given. It is over 1 at the plasmon, so no clear window, in which it would stay under 1, opens there.", "At 633 nm, by axis, ε is 8.3 + 19i along a, 7.0 + 7.7i along b and 8.6 + 14i along c. Depending on the polarisation, it reflects 48% along a, 32% along b and 42% along c, a contrast of 16 points.", "Between 0.5 and 5 eV, a small sphere of it in water absorbs with its most prominent peak at 0.56 eV, where its cross-section for each volume is 6.9 μm² per μm³ and ε is −2.9 + 5.4i for the polarisation that absorbs most. By 5 eV that cross-section has risen further, to 101. The sphere's plasmon needs ε₁ near −3.5 and a small ε₂.", "From 0.3 eV, the lowest energy that is looked at, to 0.52 eV the crystal is hyperbolic: ε₁ is negative for one polarisation and positive for another, and in both larger in size than ε₂. The loss matters least at 0.31 eV, where ε is −50 + 24i along a, −25 + 22i along b and 25 + 5.4i along c. Its upper end is set by the negative ε₁, and just beyond it ε is −5.8 + 6.1i along a."]}, "run_times": {"this_property": ["r²SCAN single point with independent-particle optics (7 atoms, 336 k-points, 84-point k-mesh for the optics, 112 bands, k·p interpolation between the k-points): 85 s on 4 vCPUs (AMD EPYC)."]}}